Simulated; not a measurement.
{"formula": "TiCoPt2", "space_group": "P4/mmm", "property": "magnetic moments under pressure", "method": {"name": "r²SCAN, from cells of slightly less and more volume with the shape and atoms relaxed, at 0 K", "program": "dft", "known_error": "In our tests of r²SCAN on three strongly magnetic metals, the net moment's fall with pressure was within 12% of the measured one in two of them, but three times too small in YFe₂, and in 29 crystals whose d ln m/d ln V was 1 or more, another meta-GGA found no magnetic order in half, and typically differed by a factor of two in the rest."}, "notes": ["The values leave out spin–orbit coupling.", "The remaining notes are on the crystal's structure and ground state.", "r²SCAN can give a metal moments that are too large, or that the real one lacks, and can choose the wrong order."], "structure": {"cell": {"a": 3.852, "c": 3.782}, "sites": [["Ti", "1a", 0, 0, 0], ["Co", "1c", 0.5, 0.5, 0], ["Pt", "2e", 0, 0.5, 0.5]], "relaxed_in": "r²SCAN", "starting_structure": "a calculated one from the Alexandria database"}, "values": {"log_moment_slope_with_log_volume": 1.42, "hydrostatic_bulk_modulus_GPa": 228}, "ground_state": {"method": "r²SCAN", "program": "dft", "energy_above_hull_meV_per_atom": 0, "magnetic_order": "antiferromagnetic"}, "notes_on_the_results": {"notes": ["With 2% less and more volume (steps of 0.02 in ln V), and the shape and atoms relaxed, in the same magnetic order, the pressure changes by +4.79 and −4.34 GPa, which is a bulk modulus of 228 GPa. Each 1% of volume changes a by 0.34% and c by 0.33%.", "The integral of the spin density's size, which is 0.52 μB per atom, changes by −2.90% when squeezed and by +2.79% when stretched, so d ln m/d ln V is 1.42."]}, "run_times": {"this_property": ["r²SCAN relaxation in a fixed cell, 5 runs (8 atoms, 810 k-points, spin-polarised, 1 step): 12 to 13 s each on 16 vCPUs, summing to 63 s."]}}